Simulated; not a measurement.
{"material": "amorphous As₄₀Ge₃₀Se₃₀", "nominal_atomic_percent": {"As": 40.0, "Ge": 30.0, "Se": 30.0}, "how_its_cells_were_made": "A learned potential (a NEP) cooled 6 melts of about 100 atoms (starting temperature 1200 K) at 0.7 K/ps, under 0.3 GPa, and another, PET-MAD, annealed them. VASP, in r²SCAN+rVV10 without spin, then relaxed each glass's atoms and volume at 0 K. The melts were cooled under a load, which was chosen to bring six trial glasses near their measured densities. So fast a quench leaves more disorder than a real glass has, and the composition may really crystallise or unmix.", "cell": "Number 4 of 6. One cell's values scatter about the glass's.", "atoms_in_the_cell": {"As": 40, "Ge": 30, "Se": 30}, "structure": {"method": "A learned potential's quench, last relaxed in r²SCAN+rVV10 by our DFT code.", "cubic_cell_side_angstrom": 13.791, "positions_angstrom": {"As": [[10.49, 8.71, 8.13], [13.37, 3.35, 12.19], [4.87, 9.87, 5.65], [13.33, 9.13, 6.64], [3.53, 3.0, 4.02], [12.52, 5.56, 6.47], [13.63, 6.57, 9.82], [0.62, 6.92, 7.42], [10.34, 12.55, 3.91], [7.49, 4.59, 11.53], [4.58, 9.38, 3.27], [13.02, 13.19, 10.46], [3.08, 3.44, 6.42], [2.1, 6.86, 4.76], [2.19, 8.68, 3.12], [0.43, 1.06, 11.95], [5.46, 10.77, 12.66], [7.99, 12.3, 4.84], [5.15, 4.1, 12.1], [3.89, 12.62, 12.29], [0.68, 0.66, 6.08], [6.02, 13.7, 11.56], [7.22, 7.03, 1.21], [12.02, 7.22, 4.74], [4.69, 7.31, 11.76], [13.63, 11.13, 8.05], [1.64, 9.91, 10.31], [10.16, 2.13, 0.01], [4.27, 8.88, 13.61], [10.75, 9.98, 3.79], [8.31, 1.12, 1.34], [11.72, 12.1, 6.87], [2.33, 13.64, 8.62], [7.48, 4.62, 1.75], [12.44, 0.59, 7.38], [4.1, 5.9, 1.42], [1.9, 3.53, 13.03], [13.57, 4.05, 9.72], [0.65, 3.06, 6.12], [8.79, 1.15, 7.99]], "Ge": [[7.02, 6.83, 12.48], [8.88, 4.22, 13.56], [4.79, 1.93, 11.03], [3.34, 11.75, 10.06], [1.1, 3.23, 3.65], [10.27, 10.13, 13.05], [9.73, 1.74, 4.1], [1.17, 10.02, 4.94], [9.65, 12.6, 8.18], [4.02, 7.63, 6.13], [8.81, 7.44, 9.41], [5.88, 11.87, 0.98], [7.42, 0.66, 5.97], [11.58, 6.52, 8.51], [10.8, 13.27, 11.53], [1.8, 5.46, 0.69], [4.02, 1.36, 7.52], [13.75, 11.11, 11.62], [1.9, 1.2, 0.46], [3.83, 5.4, 3.79], [1.51, 13.48, 3.85], [10.36, 5.65, 3.76], [2.03, 9.22, 12.76], [9.69, 6.96, 1.64], [5.35, 3.9, 0.73], [6.32, 0.36, 0.17], [9.92, 7.71, 5.94], [5.15, 8.44, 9.6], [2.37, 1.55, 10.43], [9.35, 12.72, 1.65]], "Se": [[7.94, 10.81, 1.51], [2.89, 11.09, 6.23], [0.68, 7.28, 13.36], [10.65, 5.83, 13.54], [8.65, 8.96, 4.31], [11.12, 3.49, 3.09], [8.09, 11.24, 6.96], [9.0, 5.5, 5.74], [13.65, 11.65, 3.78], [6.72, 7.12, 8.39], [5.19, 13.67, 6.09], [9.22, 11.84, 10.45], [8.42, 8.51, 11.51], [7.53, 2.64, 4.68], [0.16, 1.34, 2.4], [12.09, 9.42, 11.56], [5.61, 2.55, 8.87], [11.17, 8.96, 1.53], [10.59, 2.07, 6.57], [4.25, 11.72, 2.69], [3.32, 7.43, 8.41], [11.26, 12.53, 0.05], [5.36, 10.78, 9.13], [2.14, 3.76, 9.48], [0.98, 11.12, 0.01], [4.74, 1.68, 1.45], [9.81, 5.28, 9.53], [5.64, 6.12, 5.16], [0.27, 5.18, 2.5], [9.79, 1.62, 11.48]]}}, "density": {"method": "The volume that VASP's r²SCAN+rVV10 gave after the learned potential's quench.", "known_error": "It was about 4% under the measured density in 32 chalcogenide glasses and films.", "g_per_cm3": 4.78}, "thermal_conductivity": {"method": "Calculated by the harmonic theory of Allen and Feldman, in r²SCAN+rVV10 without spin, by our plane-wave PAW DFT code. That relaxed the cell's atoms again at its volume, to 0.003 eV/Å, and found its force constants by perturbation theory, at 300 eV and Γ. They were interpolated to 4×4×4 wavevectors, with the long-ranged forces of the Born charges. A mode's diffusivity sums its couplings to the others by the heat flux, and we gave that sum's delta function a Gaussian's standard deviation of 0.48 meV, which is four spacings of the lower half of the modes. The modes have Bose–Einstein statistics, and the structure is frozen at every temperature. Anharmonicity, the long free paths of sound waves, any electrons' heat and a film's interfaces are left out.", "known_error": "It usually reads low, and it failed its check on changes. For about 35 chalcogenide glasses and films at room temperature, it gave a median of about 0.75 of the measured value, and 0.6 to 1.15 for eight in ten. Most bulk selenides read about 0.7, as did Ge₂Sb₂Te₅, the best-measured film, while one laboratory's films and two Te-rich glasses mostly read high. It followed the changes among bulk Ge–Ga–Se glasses, but among like tellurides it did worse than assuming none. Other temperatures are unchecked, and many such glasses soften or crystallise below 600 K.", "at_300_k_w_per_m_k": 0.195, "along_x_y_and_z_at_300_k_w_per_m_k": [0.183, 0.212, 0.191], "by_temperature_w_per_m_k": {"100 K": 0.17, "150 K": 0.184, "200 K": 0.19, "250 K": 0.193, "300 K": 0.195, "400 K": 0.197, "500 K": 0.198, "600 K": 0.198}}, "dielectric_response": {"method": "Perturbation theory in r²SCAN+rVV10 by our DFT code, on one shifted k-point, with the ions' part from the harmonic modes at Γ. One soft mode can dominate that part in a cell.", "known_error": "These weren't checked against measurements, and defect levels in a quenched cell's gap can inflate them. In 99 chalcogenide cells the electronic constant was a median 6% above that of a method in VASP, and the static one 9%. In this cell, the program warned that the k-points may be too few for this response.", "electronic_dielectric_constant": 11.4, "static_dielectric_constant": 15.0, "mean_born_charges_e": {"As": -0.23, "Ge": 2.03, "Se": -1.73}}, "run_times": ["r²SCAN+rVV10 relaxation, perturbation theory with a field and Allen–Feldman sums in our DFT code (100 atoms): 1,052 s on 16 vCPUs (AMD EPYC)."]}